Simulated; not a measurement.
{"formula": "Ta2Nb6V", "space_group": "P-1", "property": "plasma frequency and Fermi velocity", "method": {"name": "r²SCAN", "program": "The DFT code and BoltzTraP2 26.3.1", "known_error": "In our tests on 28 metals, its plasma frequencies missed the measured ones by 13% in the median and were mostly too high, most of all in the magnets Fe and FeSn, at 1.7 and 2.6 times the measured."}, "notes": ["The sums over the Fermi surface are at 300 K, without spin–orbit coupling. The plasma frequency is Drude's, unscreened. All electrons are taken to have one mean free path λ, which isn't calculated. Correlations that make electrons heavier are left out.", "These are the figures of the magnetic order that is given, and can change much with that order.", "The remaining notes are on the crystal's structure and ground state.", "r²SCAN can give a metal moments that are too large, or that the real one lacks, and can choose the wrong order."], "caution": "Some of these results are doubtful; see the notes after them.", "values": {"plasma_frequency_eV": 4.61, "rms_fermi_velocity_1e5_m_per_s": 3.38, "resistivity_times_mean_free_path_1e-16_ohm_m2": 8.55, "lowest_plasma_frequency_eV": 4.42, "highest_plasma_frequency_eV": 4.72, "resistivity_times_mean_free_path_along_best_axis_1e-16_ohm_m2": 8.08, "resistivity_times_mean_free_path_along_worst_axis_1e-16_ohm_m2": 9.24}, "structure": {"cell": {"a": 2.846, "b": 7.151, "c": 8.021, "alpha": 79.17, "beta": 89.97, "gamma": 82.39}, "sites": [["Ta", "2i", 0.1158, 0.6676, 0.5546], ["Nb", "2i", 0.2276, 0.3302, 0.1091], ["Nb", "2i", 0.3425, 0.9985, 0.6722], ["Nb", "2i", 0.4446, 0.6732, 0.2196], ["V", "1a", 0, 0, 0]], "relaxed_in": "r²SCAN", "starting_structure": "a calculated one from the Alexandria database"}, "ground_state": {"method": "r²SCAN", "program": "dft", "energy_above_hull_meV_per_atom": 44, "magnetic_order": "antiferromagnetic"}, "notes_on_the_results": {"notes": ["The plasma frequency is 4.72 eV at 26° from [10−1], 4.68 at 27° from [101] and 4.42 at 14° from the normal to the ac plane, with a root mean square of 4.61. On their own k-mesh, these sums have 1.26 states per eV and atom at the Fermi level.", "The resistivity times λ is 8.08 × 10⁻¹⁶ Ω m² at 7° from c, 8.41 at 31° from a and 9.24 at 17° from [1−10], with a harmonic mean of 8.55.", "A check of the slopes at some points suggests that the interpolation makes the plasma frequency about 4% too low."]}, "run_times": {"this_property": ["r²SCAN single point with band energies, 76 runs (18 atoms, 300 k-points, spin-polarised): from 88 s (bands at 122 k-points) to 2.8 min (bands at 320 k-points) on 16 vCPUs, summing to 2.5 h.", "BoltzTraP2, band interpolation and Boltzmann transport, 4 runs (18 atoms, 38 bands): from 7 s (122 irreducible k-points) to 44 s (2,626 irreducible k-points) on 4 vCPUs (AMD EPYC), summing to 70 s.", "BoltzTraP2, band interpolation and Boltzmann transport, 2 runs (18 atoms, 38 bands): 3.2 min (7,562 irreducible k-points) and 15 min (15,796 irreducible k-points) on 32 vCPUs.", "Together these used 50 vCPU-hours."]}}